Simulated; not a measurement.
{"formula": "Ba2SrTeO6", "space_group": "R-3", "property": "point defect", "of": {"defect": "Te vacancy"}, "method": {"name": "r²SCAN supercell at one k-point, searched from several starting structures in PBEsol, corrected for its size, and set against HSE06's band edges", "program": "VASP 6.6.1, with our DFT code for the band edges and the permittivity, and pydefect 0.10.1 for the correction", "known_error": "This sort of defect wasn't checked systematically, but donors' levels deeper than 0.1 eV were 0.4 eV from measured ones on average, and anion vacancies' 0.6 eV; formation energies were 0.5 eV off for Schottky and Frenkel pairs, nearly all in halides, and a like calculation of neutral oxygen vacancies was 0.8 eV off."}, "notes": ["Charges from +4 to −6 were calculated, in a supercell of 60 atoms whose images lie 10.4 Å apart. There, at one mean-value k-point, away from Γ, VASP relaxed 73 defect structures with PBEsol, and then, with r²SCAN, the best at each charge that the defect held. A relaxation stops, often at its first step in the second functional, once it is predicted to gain under 4 meV more in the first or 8 meV in the second, and that gain is counted. One that runs out of steps may have up to 50 meV left. The size correction (after Kumagai and Oba) uses a static permittivity of 15.0 to 19.5 by axis.", "Only the nearest neighbours are listed, so longer bonds may be left out.", "The remaining notes are on the crystal's structure and ground state.", "The gap in r²SCAN is typically 20 to 30% too narrow, by our tests."], "caution": "Some of these results are doubtful; see the notes after them.", "values": {"stable_charges": null, "transition_levels": null, "formation_energy_with_fermi_level_at_valence_band_top_eV": null, "formation_energy_with_fermi_level_in_mid_gap_eV": null}, "structure": {"cell": {"a": 6.113, "c": 14.745}, "sites": [["Ba", "6c", 0, 0, 0.2516], ["Sr", "3a", 0, 0, 0], ["Te", "3b", 0, 0, 0.5], ["O", "18f", 0.0399, 0.4721, 0.2422]], "relaxed_in": "r²SCAN", "starting_structure": "a calculated one from the Materials Project"}, "ground_state": {"method": "r²SCAN", "program": "our DFT code", "energy_above_hull_meV_per_atom": 0, "magnetic_order": "none"}, "notes_on_the_results": {"notes": ["The band edges are HSE06's, by our DFT code, 5.3 eV apart. Aligned by the mean electrostatic potential, HSE06's valence-band top lies 0.80 eV below r²SCAN's, and its conduction-band bottom 0.24 eV above r²SCAN's, whose gap is 4.24 eV with the supercell's settings. These values leave out spin–orbit coupling, which hardly changes the ground state's gap. Unless it is said below, a deep level stays put while those edges move, so its depth changes by that edge's shift.", "The defect's levels aren't settled, since at a charge of −2 a run didn't finish or didn't settle, and at a charge of −4, −5 and −6 the whole cell rearranged. Started from the same rearrangement, the perfect supercell gains nothing that matters in PBEsol, so the rearrangement is the defect's own, and reaches too far for this cell.", "The study goes on without counting those runs of the defect, so none of the numbers below is settled. That leaves no calculated state at a charge of −2, −5 and −6, though one there may be stable. It may lie far lower, so any formation energy below may be far too high, and any charge beyond those that were calculated is a guess. As the Fermi level rises through the gap, the defect's charge goes from +4 to +3, then +2, then +1, then −1, then −3, then −4. (+4/+3) lies 0.13 eV above the valence-band top and 5.15 eV below the conduction-band bottom. (+3/+2) lies 1.18 eV above the valence-band top and 4.10 eV below the conduction-band bottom. (+2/+1) lies 2.25 eV above the valence-band top and 3.03 eV below the conduction-band bottom. (+1/−1) lies 2.27 eV above the valence-band top and 3.01 eV below the conduction-band bottom. It takes more than one electron at once (negative U), and there the charge 0 lies 0.13 eV higher. (−1/−3) isn't settled: at a charge of −2, a state that holds its hole may be missing. Whatever that state's energy, the charges −1 and −3 cross 2.96 eV above the valence-band top and 2.32 eV below the conduction-band bottom. The charge of −1 may not be stable at all, since the state at a charge of −2 may lie lower. (−3/−4) lies 3.07 eV above the valence-band top and 2.20 eV below the conduction-band bottom.", "At a charge of −4, one O atom nearby moves 1.0 Å, and then has 1 O at 1.48 Å, while one other O atom moves 0.7 Å. At a charge of −3, with one unpaired electron and 58% of the atoms' spin on one O, one O atom nearby moves 1.0 Å, and then has 1 O at 1.48 Å, while one other O atom moves 0.7 Å. At a charge of −1, with one unpaired electron and 80% of the atoms' spin on three O, one O atom nearby moves 1.0 Å, and then has 1 O at 1.39 Å, while 4 other O atoms move 0.6 to 1.0 Å, and 4 atoms have between them formed 2 O–O bonds of 1.39 to 1.48 Å. At a charge of +1, with one unpaired electron and 62% of the atoms' spin on one O, one O atom nearby moves 2.5 Å, into the empty site, and then has 2 O at 1.44 Å, and 5 atoms have between them formed 3 O–O bonds of 1.43 to 1.49 Å. At a charge of +2, one O atom nearby moves 1.2 Å, and then has 2 O at 1.44 to 1.47 Å, while 3 other O atoms move 0.8 to 1.2 Å, and 6 atoms have between them formed 4 O–O bonds of 1.44 to 1.47 Å.", "Formation energy, not settled: 6.35 eV with the Fermi level in mid-gap (0.89 eV at the valence-band top and −3.14 eV at the conduction-band bottom), under the conditions of growth that favour the defect most, with a chemical potential, counted from the element at 0 K, of −5.33 eV for Te, in equilibrium with O₂ gas at 1000 K and 1 bar, solid BaO from the Materials Project and solid SrO from the Materials Project. Under the conditions that favour it least, it costs 5.33 eV more. Where the energy is below zero, the defect would form until it had moved the Fermi level.", "At a charge of +1 the defect can capture an electron from the conduction-band bottom, which frees 2.89 eV. Its luminescence isn't settled, since its levels aren't, so these numbers are only for information. The atoms then move, by 4.1 amu^½ Å in mass-weighted distance, and give 1.16 eV to phonons, so the emission peaks at 1.72 eV. Of that relaxation, 0.43 eV is the correction for the cell's size, mostly for the ions' polarisation beyond it. The motion and its forces are only those within the cell. By the forces that set off that motion, the phonons' mean energy is 43 meV, and so the Huang–Rhys factor is 27. That makes the band 0.53 eV wide at half its height in the cold, and 0.64 eV at 300 K. The two states' parabolas cross 0.64 eV up, which is the classical barrier to capture without light. Any error in HSE06's gap passes into these energies. This capture is at the level (+1/0), 2.39 eV above the valence-band top and 2.89 eV below the conduction-band bottom. That isn't among the levels above, since the state at a charge of 0 misses being stable by 0.13 eV where it comes nearest. In that state, one O atom nearby moves 2.8 Å, into the empty site, and then has 2 O at 1.48 Å, and 5 atoms have between them formed 3 O–O bonds of 1.48 Å.", "At a charge of 0, −1, −4, −5 and −6 at least one starting structure didn't settle, or rearranged the whole cell, and is left out. At a charge of −4 or above, the vacancy's holes can bond the anions around it in many ways. So further starting structures brought those anions together, or moved one towards the empty site. The most promising new structures, if any, were also relaxed in r²SCAN, and count where it finds them clearly lower. A still lower one isn't ruled out. That near the valence-band top, and at so high a charge, (+4/+3) may not lie in the gap at all, given the error of the correction for the cell's size.", "These further numbers aren't settled. States at a charge of −4, −5 and −6 aren't counted, since the whole cell rearranged. If they are counted, then by r²SCAN's own states, at +4, +3, +2, +1, 0, −1, −3, −4, −5 and −6, (−1/−4) lies 2.57 eV below the conduction-band bottom, (−4/−6) lies 1.49 eV below the conduction-band bottom and the uncounted state at a charge of −5 misses being stable by 0.23 eV."]}, "run_times": {"this_property": ["Our DFT code, r²SCAN single point (10 atoms, 4×4×4 k-mesh): 6 s on 4 vCPUs (AMD EPYC).", "Our DFT code, HSE06 single point with band energies (10 atoms, 3×3×3 k-mesh, bands at 4 k-points): 30 s on 16 vCPUs (AMD EPYC).", "Our DFT code, r²SCAN single point with band energies (10 atoms, 5×5×5 k-mesh, bands at 4 k-points): 7 s on 4 vCPUs (AMD EPYC).", "Our DFT code, r²SCAN DFPT Γ-point phonons, permittivity and Born charges with their ground state (10 atoms, 4×4×4 k-mesh, further k-points of its own for the field's response): 24 s on 16 vCPUs (AMD EPYC).", "pydefect, finite-size charge corrections, 82 runs: 1 to 3 s each on 4 vCPUs, summing to 3.4 min.", "Its runs, timed or not, include those on the perfect crystal, and any on an element, but not those behind its hull of competing phases."]}}